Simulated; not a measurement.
{"formula": "Sr2La2MgTi3O12", "space_group": "P1", "property": "spin–orbit splittings at the band edges", "method": {"name": "r²SCAN with spin–orbit coupling", "program": "dft", "known_error": "In our tests on 11 semiconductors with no atom heavier than tellurium, r²SCAN's split-off energies were typically 5% under the measured ones (in Carrier and Wei, arXiv:cond-mat/0403409), while its gaps are usually too narrow, and its spin splittings have had only one test against measurement (Sakano et al., arXiv:1205.3005)."}, "notes": ["The bands, and so the gap, were made self-consistent with spin–orbit coupling, with no atom moved.", "The remaining notes are on the crystal's structure and ground state.", "The gap in r²SCAN is typically 20 to 30% too narrow, by our tests."], "values": {"r²SCAN_gap_without_the_coupling_eV": 2.54, "r²SCAN_gap_with_the_coupling_eV": 2.54, "valence_top_at": "Γ", "conduction_bottom_at": "Γ", "valence_spin_splitting_meV": 0, "valence_spin_splitting_coefficient_α_eV_Å": "under 0.05", "conduction_spin_splitting_meV": 0, "conduction_spin_splitting_coefficient_α_eV_Å": "under 0.05"}, "structure": {"cell": {"a": 5.549, "b": 5.56, "c": 7.825, "alpha": 89.96, "beta": 89.98, "gamma": 90}, "sites": [["Sr", "1a", 0, 0, 0], ["Sr", "1a", 0.4732, 0.4988, 0.4889], ["La", "1a", 0.5013, 0.4953, 0.007], ["La", "1a", 0.9615, 0.988, 0.4812], ["Mg", "1a", 0.4858, 0.9971, 0.2435], ["Ti", "1a", 0.4775, 0.9972, 0.7426], ["Ti", "1a", 0.9812, 0.4954, 0.7452], ["Ti", "1a", 0.9892, 0.4964, 0.2441], ["O", "1a", 0.2049, 0.7661, 0.2789], ["O", "1a", 0.217, 0.7706, 0.7076], ["O", "1a", 0.2588, 0.2819, 0.2138], ["O", "1a", 0.2625, 0.2714, 0.7755], ["O", "1a", 0.4832, 0.9278, 0.9831], ["O", "1a", 0.5094, 0.0486, 0.5049], ["O", "1a", 0.7313, 0.7333, 0.7146], ["O", "1a", 0.7273, 0.7217, 0.2697], ["O", "1a", 0.7557, 0.2409, 0.7787], ["O", "1a", 0.7638, 0.2391, 0.2147], ["O", "1a", 0.9906, 0.5508, 0.9903], ["O", "1a", 0.9925, 0.4306, 0.4983]], "relaxed_in": "r²SCAN", "starting_structure": "a calculated one from the Materials Project"}, "ground_state": {"method": "r²SCAN", "program": "dft", "energy_above_hull_meV_per_atom": 16, "magnetic_order": "none"}, "notes_on_the_results": {"notes": ["Without the coupling, neither edge is a threefold level that lies clear of the other bands, so no split-off energy is given.", "Spins at the valence edge: the band's two branches lie within 1 meV of each other. Near Γ they have no splitting that is linear in k, or one with a coefficient under 0.05 eV Å. The fit gives about 0.037, which is too small to be resolved here.", "Spins at the conduction edge: the band's two branches lie within 1 meV of each other. Near Γ they have no splitting that is linear in k, or one with a coefficient under 0.05 eV Å. The fit gives about 0.035, which is too small to be resolved here."]}, "run_times": {"this_property": ["r²SCAN+SOC single point with band energies (20 atoms, 36 k-points, with a search for the band edges over many further k-points): 94 s on 16 vCPUs (AMD EPYC)."]}}